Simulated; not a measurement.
{"formula": "NiCuGa6", "space_group": "Cmmm", "property": "Bader charges", "method": {"name": "r²SCAN, with Bader's analysis of the density", "program": "our DFT code", "known_error": "In our tests on over 100 crystals, our DFT code's and VASP's mean charges of an element differed by 0.01 e in the median, and by about 0.3 e at most, in perchlorates, where our DFT code's match a calculation with all the electrons."}, "notes": ["Sites are numbered by element in the order of the structure's list, and are given only where an element's atoms differ by 0.05 e or more.", "A Bader charge is not an oxidation state: in a salt it's usually smaller, and in an alloy it also counts how the atoms share the space.", "Our own script averages the atoms' charges, and gives any maximum of the density on a bond between two like atoms of a non-metal or metalloid to those atoms.", "Electrons between the atoms, as in an electride, count as an atom's unless the density has a maximum there."], "structure": {"cell": {"a": 4.06, "b": 11.619, "c": 5.453}, "sites": [["Ni", "2a", 0, 0, 0], ["Cu", "2d", 0, 0, 0.5], ["Ga", "4l", 0, 0.5, 0.2422], ["Ga", "8n", 0, 0.1828, 0.246]], "relaxed_in": "r²SCAN", "starting_structure": "a calculated one from the Alexandria database"}, "values": {"mean_charges_e": {"Ni": -0.48, "Cu": -0.3, "Ga": 0.13}, "charges_of_unlike_sites_e": {"Ga1": 0.27, "Ga2": 0.06}, "mean_basin_volumes_Å3": {"Ni": 13.2, "Cu": 13.2, "Ga": 17.0}}, "ground_state": {"method": "r²SCAN", "program": "our DFT code", "energy_above_hull_meV_per_atom": 57, "magnetic_order": "none"}, "notes_on_the_results": {"notes": ["The remaining notes are on the crystal's structure and ground state.", "The crystal's relaxation began in space group C2/m with 8 atoms in the primitive cell, and ended within 0.03 Å of the higher symmetry of space group Cmmm."]}, "run_times": {"this_property": ["Our DFT code, r²SCAN single point with Bader charges (8 atoms, 756 k-points): 50 s on 4 vCPUs (AMD EPYC)."]}}